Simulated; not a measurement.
{"formula": "W2CrFe3", "space_group": "R-3m", "property": "Bader charges", "method": {"name": "r²SCAN, with Bader's analysis of the density", "program": "our DFT code", "known_error": "In our tests on over 100 crystals, our DFT code's and VASP's mean charges of an element differed by 0.01 e in the median, and by about 0.3 e at most, in perchlorates, where our DFT code's match a calculation with all the electrons."}, "notes": ["A Bader charge is not an oxidation state: in a salt it's usually smaller, and in an alloy it also counts how the atoms share the space.", "Our own script averages the atoms' charges, and gives any maximum of the density on a bond between two like atoms of a non-metal or metalloid to those atoms.", "Electrons between the atoms, as in an electride, count as an atom's unless the density has a maximum there.", "The values leave out spin–orbit coupling.", "The remaining notes are on the crystal's structure and ground state.", "r²SCAN puts the magnetic metals Cr, Fe and Co too low in energy beside many of their compounds, so one that has been made can seem unstable, most of all where that element is among its competing phases.", "r²SCAN can give a metal moments that are too large, or that the real one lacks, and can choose the wrong order."], "values": {"mean_charges_e": {"W": 0.19, "Cr": 0.31, "Fe": -0.23}, "mean_basin_volumes_Å3": {"W": 16.1, "Cr": 10.2, "Fe": 11.1}}, "structure": {"cell": {"a": 4.75, "c": 11.647}, "sites": [["W", "6c", 0, 0, 0.3731], ["Cr", "3a", 0, 0, 0], ["Fe", "9d", 0.5, 0, 0.5]], "relaxed_in": "r²SCAN", "starting_structure": "a calculated one from the Alexandria database"}, "ground_state": {"method": "r²SCAN", "program": "our DFT code", "energy_above_hull_meV_per_atom": 196, "magnetic_order": "antiferromagnetic"}, "run_times": {"this_property": ["Our DFT code, r²SCAN single point with Bader charges (12 atoms, 784 k-points, spin-polarised): 30 s on 16 vCPUs (AMD EPYC)."]}}